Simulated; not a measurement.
{"formula": "V4CoAuC2", "space_group": "P-6m2", "property": "plasma frequency and Fermi velocity", "method": {"name": "r²SCAN", "program": "The DFT code and BoltzTraP2 26.3.1", "known_error": "In our tests on 28 metals, its plasma frequencies missed the measured ones by 13% in the median and were mostly too high, most of all in the magnets Fe and FeSn, at 1.7 and 2.6 times the measured."}, "notes": ["BoltzTraP2 interpolated the bands from 1320 irreducible k-points. The sums over the Fermi surface are at 300 K, without spin–orbit coupling, averaged over magnetic domains. The plasma frequency is Drude's, unscreened. All electrons are taken to have one mean free path λ, which isn't calculated. Correlations that make electrons heavier are left out.", "These are the figures of the magnetic order that is given, and can change much with that order.", "The remaining notes are on the crystal's structure and ground state.", "r²SCAN puts the magnetic metals Cr, Fe and Co too low in energy beside many of their compounds, so one that has been made can seem unstable, most of all where that element is among its competing phases.", "r²SCAN can give a metal moments that are too large, or that the real one lacks, and can choose the wrong order."], "structure": {"cell": {"a": 2.887, "c": 12.934}, "sites": [["V", "2g", 0, 0, 0.325], ["V", "2h", "1/3", "2/3", 0.1533], ["Co", "1a", 0, 0, 0], ["Au", "1d", "1/3", "2/3", 0.5], ["C", "2i", "2/3", "1/3", 0.2402]], "relaxed_in": "r²SCAN", "starting_structure": "a calculated one from the Open Quantum Materials Database"}, "values": {"plasma_frequency_eV": 2.6, "rms_fermi_velocity_1e5_m_per_s": 2.04, "resistivity_times_mean_free_path_1e-16_ohm_m2": 17.3, "lowest_plasma_frequency_eV": 2.59, "highest_plasma_frequency_eV": 2.61, "resistivity_times_mean_free_path_along_best_axis_1e-16_ohm_m2": 15.9, "resistivity_times_mean_free_path_along_worst_axis_1e-16_ohm_m2": 21.0}, "ground_state": {"method": "r²SCAN", "program": "dft", "energy_above_hull_meV_per_atom": 90, "magnetic_order": "antiferromagnetic"}, "notes_on_the_results": {"notes": ["The plasma frequency is 2.61 eV in the ab plane and 2.59 along c, with a root mean square of 2.60. On their own k-mesh, these sums have 0.73 states per eV and atom at the Fermi level.", "The resistivity times λ is 15.9 × 10⁻¹⁶ Ω m² in the ab plane and 21.0 along c, with a harmonic mean of 17.3."]}, "run_times": {"this_property": ["r²SCAN single point with band energies, 9 runs (16 atoms, 600 k-points, spin-polarised): from 38 s (bands at 82 k-points) to 3.5 min (bands at 440 k-points) on 16 vCPUs, summing to 16 min.", "BoltzTraP2, band interpolation and Boltzmann transport, 4 runs (16 atoms, 18 bands): from 6 s (214 irreducible k-points) to 17 s (1,320 irreducible k-points) on 4 vCPUs (AMD EPYC), summing to 39 s.", "Together these used 4.2 vCPU-hours."]}}